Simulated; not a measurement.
{"formula": "Sc6Ru7Ga16", "space_group": "Fm-3m", "property": "shifts of the vibrations at Γ with pressure", "method": {"name": "harmonic modes at Γ, from force constants by perturbation theory in r²SCAN, in cells with 2% less and more volume, with the shape and atoms relaxed", "program": "The DFT code, with our own scripts for the modes and their slopes", "known_error": "In our only test on a metal, Sb, the slope was nearly twice the measured one, while in 14 insulators without moments, half of 62 measured slopes, all under 10 cm⁻¹ per GPa, were met within 0.4."}, "notes": ["A Grüneisen parameter is −d ln ν/d ln V, and a slope is that times the frequency over the bulk modulus, both at zero pressure and 0 K.", "Under 50 cm⁻¹ neither a Grüneisen parameter nor a slope counts as a value, since a small error in the forces can change them much.", "In our tests, two codes' Grüneisen parameters differed by up to 0.15 for lines above 170 cm⁻¹, and mostly by up to 0.4 for those from 90 to 150, and none under 90 was compared. For a line near 90 cm⁻¹ that pressure softens fast, they were −5.9 and −4.4.", "In our tests on 20 non-magnetic metals in r²SCAN, 1.5 times the k-points along each axis changed the highest line's Grüneisen parameter by 3% or less in 18, and by 10 and 14% in the other two.", "The k-points can move a metal's low modes far: in our tests a denser mesh raised one by half in one metal, and made a large imaginary one real in another."], "caution": "Some of these results are doubtful; see the notes after them.", "values": {"highest_mode_slope_cm-1_per_GPa": 3.3, "highest_mode_gruneisen_parameter": 1.6, "least_gruneisen_parameter_of_modes_from_50_cm-1": 1.0, "modes": [{"frequency_cm-1": 40, "symmetry": "T1u", "allowed_in": "infrared", "gruneisen_parameter": null, "slope_cm-1_per_GPa": null, "kinetic_energy_and_motion": "Ru 75%, Ga 21%"}, {"frequency_cm-1": 66, "symmetry": "T2u", "allowed_in": "neither Raman nor infrared", "gruneisen_parameter": 2.7, "slope_cm-1_per_GPa": 1.3, "kinetic_energy_and_motion": "Ru 53%, Ga 35%"}, {"frequency_cm-1": 73, "symmetry": "T2u", "allowed_in": "neither Raman nor infrared", "gruneisen_parameter": 2.4, "slope_cm-1_per_GPa": 1.3, "kinetic_energy_and_motion": "Ru 59%, Ga 33%"}, {"frequency_cm-1": 86, "symmetry": "A1g", "allowed_in": "Raman", "gruneisen_parameter": 3.4, "slope_cm-1_per_GPa": 2.2, "kinetic_energy_and_motion": "Ga 61%, Sc 39%"}, {"frequency_cm-1": 90, "symmetry": "T2g", "allowed_in": "Raman", "gruneisen_parameter": 1.2, "slope_cm-1_per_GPa": 0.8, "kinetic_energy_and_motion": "Ga 86%"}, {"frequency_cm-1": 93, "symmetry": "A2u", "allowed_in": "neither Raman nor infrared", "gruneisen_parameter": 3.1, "slope_cm-1_per_GPa": 2.2, "kinetic_energy_and_motion": "Ga 99%"}, {"frequency_cm-1": 106, "symmetry": "Eg", "allowed_in": "Raman", "gruneisen_parameter": 1.7, "slope_cm-1_per_GPa": 1.4, "kinetic_energy_and_motion": "Ga 55%, Sc 45%"}, {"frequency_cm-1": 107, "symmetry": "T1u", "allowed_in": "infrared", "gruneisen_parameter": 1.2, "slope_cm-1_per_GPa": 1.0, "kinetic_energy_and_motion": "Ga 78%"}, {"frequency_cm-1": 114, "symmetry": "Eu", "allowed_in": "neither Raman nor infrared", "gruneisen_parameter": 1.0, "slope_cm-1_per_GPa": 0.9, "kinetic_energy_and_motion": "Ru 59%, Ga 41%"}, {"frequency_cm-1": 122, "symmetry": "T1u", "allowed_in": "infrared", "gruneisen_parameter": 2.7, "slope_cm-1_per_GPa": 2.5, "kinetic_energy_and_motion": "Ga 42%, Ru 31%, Sc 27%"}, {"frequency_cm-1": 125, "symmetry": "T2g", "allowed_in": "Raman", "gruneisen_parameter": 3.5, "slope_cm-1_per_GPa": 3.3, "kinetic_energy_and_motion": "Ga 90%"}, {"frequency_cm-1": 142, "symmetry": "T1g", "allowed_in": "neither Raman nor infrared", "gruneisen_parameter": 2.1, "slope_cm-1_per_GPa": 2.2, "kinetic_energy_and_motion": "Ga 72%, Sc 28%"}, {"frequency_cm-1": 155, "symmetry": "T1u", "allowed_in": "infrared", "gruneisen_parameter": 3.7, "slope_cm-1_per_GPa": 4.3, "kinetic_energy_and_motion": "Ru 57%, Ga 42%"}, {"frequency_cm-1": 157, "symmetry": "Eu", "allowed_in": "neither Raman nor infrared", "gruneisen_parameter": 1.3, "slope_cm-1_per_GPa": 1.5, "kinetic_energy_and_motion": "Ga 100%"}, {"frequency_cm-1": 160, "symmetry": "A2u", "allowed_in": "neither Raman nor infrared", "gruneisen_parameter": 2.0, "slope_cm-1_per_GPa": 2.5, "kinetic_energy_and_motion": "Ga 99%"}, {"frequency_cm-1": 166, "symmetry": "A1g", "allowed_in": "Raman", "gruneisen_parameter": 2.4, "slope_cm-1_per_GPa": 3.0, "kinetic_energy_and_motion": "Ga 91%"}, {"frequency_cm-1": 167, "symmetry": "T2u", "allowed_in": "neither Raman nor infrared", "gruneisen_parameter": 2.2, "slope_cm-1_per_GPa": 2.8, "kinetic_energy_and_motion": "Ru 50%, Sc 26%, Ga 24%"}, {"frequency_cm-1": 169, "symmetry": "T1u", "allowed_in": "infrared", "gruneisen_parameter": 1.7, "slope_cm-1_per_GPa": 2.1, "kinetic_energy_and_motion": "Ru 84%"}, {"frequency_cm-1": 172, "symmetry": "T2g", "allowed_in": "Raman", "gruneisen_parameter": 1.62, "slope_cm-1_per_GPa": 2.1, "kinetic_energy_and_motion": "Ga 85%"}, {"frequency_cm-1": 173, "symmetry": "T1g", "allowed_in": "neither Raman nor infrared", "gruneisen_parameter": 1.66, "slope_cm-1_per_GPa": 2.2, "kinetic_energy_and_motion": "Ga 85%"}, {"frequency_cm-1": 187, "symmetry": "T1u", "allowed_in": "infrared", "gruneisen_parameter": 1.96, "slope_cm-1_per_GPa": 2.8, "kinetic_energy_and_motion": "Ru 61%, Ga 35%"}, {"frequency_cm-1": 192, "symmetry": "A1g", "allowed_in": "Raman", "gruneisen_parameter": 1.38, "slope_cm-1_per_GPa": 2.0, "kinetic_energy_and_motion": "Sc 51%, Ga 49%"}, {"frequency_cm-1": 205, "symmetry": "T2g", "allowed_in": "Raman", "gruneisen_parameter": 1.55, "slope_cm-1_per_GPa": 2.4, "kinetic_energy_and_motion": "Ga 87%"}, {"frequency_cm-1": 206, "symmetry": "A2u", "allowed_in": "neither Raman nor infrared", "gruneisen_parameter": 1.75, "slope_cm-1_per_GPa": 2.7, "kinetic_energy_and_motion": "Ru 99%"}, {"frequency_cm-1": 207, "symmetry": "T2u", "allowed_in": "neither Raman nor infrared", "gruneisen_parameter": 1.9, "slope_cm-1_per_GPa": 3.0, "kinetic_energy_and_motion": "Ga 56%, Ru 33%"}, {"frequency_cm-1": 210, "symmetry": "T1u", "allowed_in": "infrared", "gruneisen_parameter": 1.35, "slope_cm-1_per_GPa": 2.1, "kinetic_energy_and_motion": "Sc 50%, Ga 44%"}, {"frequency_cm-1": 222, "symmetry": "T1u", "allowed_in": "infrared", "gruneisen_parameter": 1.69, "slope_cm-1_per_GPa": 2.8, "kinetic_energy_and_motion": "Sc 72%, Ga 18%"}, {"frequency_cm-1": 225, "symmetry": "Eg", "allowed_in": "Raman", "gruneisen_parameter": 1.27, "slope_cm-1_per_GPa": 2.1, "kinetic_energy_and_motion": "Ga 83%, Sc 17%"}, {"frequency_cm-1": 231, "symmetry": "Eg", "allowed_in": "Raman", "gruneisen_parameter": 1.01, "slope_cm-1_per_GPa": 1.8, "kinetic_energy_and_motion": "Ga 61%, Sc 39%"}, {"frequency_cm-1": 251, "symmetry": "T2g", "allowed_in": "Raman", "gruneisen_parameter": 1.55, "slope_cm-1_per_GPa": 2.9, "kinetic_energy_and_motion": "Ga 51%, Sc 49%"}, {"frequency_cm-1": 255, "symmetry": "Eu", "allowed_in": "neither Raman nor infrared", "gruneisen_parameter": 2.27, "slope_cm-1_per_GPa": 4.4, "kinetic_energy_and_motion": "Ga 59%, Ru 41%"}, {"frequency_cm-1": 259, "symmetry": "T1u", "allowed_in": "infrared", "gruneisen_parameter": 1.98, "slope_cm-1_per_GPa": 3.9, "kinetic_energy_and_motion": "Ga 57%, Ru 30%"}, {"frequency_cm-1": 260, "symmetry": "T1g", "allowed_in": "neither Raman nor infrared", "gruneisen_parameter": 1.5, "slope_cm-1_per_GPa": 2.9, "kinetic_energy_and_motion": "Sc 58%, Ga 42%"}, {"frequency_cm-1": 274, "symmetry": "T2u", "allowed_in": "neither Raman nor infrared", "gruneisen_parameter": 1.6, "slope_cm-1_per_GPa": 3.3, "kinetic_energy_and_motion": "Ga 52%, Sc 43%"}], "bulk_modulus_GPa": 133}, "structure": {"cell": {"a": 12.328}, "sites": [["Sc", "24e", 0.2741, 0, 0], ["Ru", "4a", 0, 0, 0], ["Ru", "24d", 0, 0.25, 0.25], ["Ga", "32f", 0.125, 0.125, 0.125], ["Ga", "32f", 0.3455, 0.3455, 0.3455]], "relaxed_in": "r²SCAN", "starting_structure": "a calculated one from the Materials Project"}, "ground_state": {"method": "r²SCAN", "program": "dft", "energy_above_hull_meV_per_atom": 46, "magnetic_order": "none"}, "notes_on_the_results": {"notes": ["If it's really a metal, free electrons largely hide the infrared lines.", "Its harmonic spectrum, by frozen waves, has a mode of 14i cm⁻¹ at X, so the crystal may distort at 0 K, and all of this is for the undistorted structure."]}, "run_times": {"this_property": ["r²SCAN relaxation in a fixed cell, 3 runs (29 atoms, 6×6×6 k-mesh): from 31 s (4 steps) to 38 s (5 steps) on 16 vCPUs (AMD EPYC), summing to 1.8 min.", "r²SCAN DFPT Γ-point phonons with their ground state, 3 runs (29 atoms, 6×6×6 k-mesh): 99 min to 2.8 h each on 16 vCPUs (AMD EPYC), summing to 6.3 h.", "Together these used 101 vCPU-hours."]}}